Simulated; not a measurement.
{"formula": "Sr2YNi2AlO7", "space_group": "Ima2", "property": "band gap and magnetic moments under pressure", "method": {"name": "r²SCAN+U (U = 2.4 eV on Ni), from cells of slightly less and more volume with the shape and atoms relaxed, at 0 K", "program": "dft", "known_error": "In our tests of r²SCAN on nine mostly stiff crystals without moments, the gap's dE/d ln V was on average 1.0 eV from the measured one and its dE/dP 7 meV per GPa, though a soft crystal's error per GPa can be many times that, and those tests say nothing of a magnet's slopes."}, "notes": ["The remaining notes are on the crystal's structure and ground state.", "In our tests on oxides of divalent Mn or Ni, the gap in r²SCAN with a U was mostly too narrow, by up to 1.8 eV.", "r²SCAN+U can choose the wrong magnetic order, or give one to a crystal that really has none."], "structure": {"cell": {"a": 21.712, "b": 5.614, "c": 5.481}, "sites": [["Sr", "8c", 0.1515, 0.0161, 0], ["Y", "4a", 0, 0, -0.005], ["Ni", "8c", 0.0836, 0.4993, 0.0022], ["Al", "4b", 0.25, 0.5757, 0.9719], ["O", "4b", 0.25, 0.6656, 0.6601], ["O", "8c", 0.0636, 0.2316, 0.2348], ["O", "8c", 0.0703, 0.7309, 0.2721], ["O", "8c", 0.1785, 0.0578, 0.5218]], "relaxed_in": "r²SCAN+U (U = 2.4 eV on Ni)", "starting_structure": "a calculated one from the Materials Project"}, "values": {"gap_slope_with_pressure_meV_per_GPa": -31.4, "gap_slope_with_log_volume_eV": 3.74, "least_direct_gap_slope_with_log_volume_eV": 2.64, "log_moment_slope_with_log_volume": 0.19, "hydrostatic_bulk_modulus_GPa": 119}, "ground_state": {"method": "r²SCAN+U", "program": "dft", "energy_above_hull_meV_per_atom": 54, "band_gap_eV": 1.81, "magnetic_order": "antiferromagnetic"}, "notes_on_the_results": {"notes": ["With 2% less and more volume (steps of 0.02 in ln V), and the shape and atoms relaxed, in the same magnetic order, the pressure changes by +2.49 and −2.27 GPa, which is a bulk modulus of 119 GPa. Each 1% of volume changes a by 0.39%, b by 0.32% and c by 0.29%.", "The r²SCAN+U gap changes by −77 meV when squeezed and by +72 meV when stretched, so dE/d ln V is 3.74 eV and dE/dP is −31.4 meV per GPa.", "The least direct gap changes by −55 meV when squeezed and by +50 meV when stretched, so its dE/d ln V is 2.64 eV and its dE/dP is −22.2 meV per GPa.", "The integral of the spin density's size, which is 0.29 μB per atom, changes by −0.40% when squeezed and by +0.38% when stretched, so d ln m/d ln V is 0.19."]}, "run_times": {"this_property": ["r²SCAN+U relaxation in a fixed cell, 6 runs (52 atoms, 64 k-points, spin-polarised): from 3.1 min (5 steps) to 8.7 min (6 steps) on 16 vCPUs, summing to 37 min.", "r²SCAN+U single point with band energies, 3 runs (52 atoms, 64 k-points, bands at 27 k-points, spin-polarised): 83 to 92 s each on 16 vCPUs (AMD EPYC), summing to 4.3 min.", "Together these used 11 vCPU-hours."]}}